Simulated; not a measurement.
{"film": "amorphous In–Ga–Zn oxide (In:Ga:Zn = 1:4:1)", "defect": "one added H", "series": "Added H atoms in amorphous In–Ga–Zn oxide (In:Ga:Zn = 1:4:1), from site to site", "method": "Plane-wave PAW DFT in our DFT code, at the one k-point (¼, ¼, ¼) and at the film's own fixed lattice. r²SCAN found the structures, with the middle of a smooth cutoff at 330 eV in the searches and then at 540 eV. HSE06, DD-PBE0 and HISS are single points at those structures, at 510 eV. DD-PBE0 has 1/ε∞ = 0.294 of exact exchange, by the film's calculated ε∞, and HISS is a double range-separated hybrid. An even number of electrons was relaxed without spin, and then tested for a lower magnetic state in r²SCAN, but in the hybrids only at saddles with a narrow gap. \"HSE06, relaxed\" is no single point, but has each structure converged again in HSE06. At each charge DFT relaxed starting structures about the site, and for a full shell that stayed there a learned potential proposed more. The lowest form at the site was taken, which needn't be the lowest in the cell. Where hops were searched, it then settled, step by step, into any lower minimum that it reaches with its electrons kept, either over less than 0.2 eV or, if that minimum is no hop away, by a way no higher than its lowest hop. Values are for the settled form unless they say otherwise. H was searched throughout one sphere, of radius 3.5 Å about an O, so its forms lie at different places. At +1 it's a hydroxyl. At −1 it was searched as H⁻ on metal, and separately as a hydroxyl beside two electrons that metals trap within 4.2 Å of the H, and a level takes the lower of those in each method unless it says otherwise. That second search mostly began by drawing two metals together as the O between them made way. It had no learned potential, hops or settling, so how fast its form arises is unknown, and charge 0 wasn't started from it. A formation energy has the Fermi level at the conduction edge, counts O from ½O₂ and H from ½H₂ at rest, and has Kumagai and Oba's correction for a charge's images. A level (q/q′) is the Fermi level at which those charges tie. Levels are counted from the same method's conduction edge in the perfect cell, with its atoms at rest, so a negative one is in the gap and a positive one in the band. That edge is at Γ, from a 2×2×2 mesh. Electrons that spread over more than a quarter of the atoms are the band's, and give no value. Atoms' shares and charges, lengths and harmonic wavenumbers are r²SCAN's. A free energy adds the ideal gas and three modes for each atom that comes or goes, and no other change in the film's vibrations or edges. To see whether the glass itself had relaxed, each full shell's form was undone, with any missing O put back in the best of up to 25 holes. A form one hop away wasn't, and may include such a gain. It's the end of one of the lowest few hops, and others may end lower. In, Ga and Zn count as bonded to O within 2.65, 2.35 and 2.5 Å, and to H within 2.45, 2.2 and 2.25. A bond to O is broken or made if it passes that by 0.15 Å on both sides. Coordinates are in Å from the O, the vacant site, the H or the middle of two H.", "film's_making": "The film is modelled by 8 cubic, periodic and stoichiometric cells of 174 atoms, with no surface and no hydrogen of their own. A learned potential cooled each from a melt, at 10 K/ps from 1,900 to 700 K, at no pressure. r²SCAN relaxed the cells to zero pressure, though a cube keeps a shear stress of about 1 GPa, and aged them: it put a vacancy (neutral, and +2) or a proton at each O, or a hydride beside each metal atom, relaxed, undid that and relaxed again, and kept any form that was over 0.04 eV lower with no O–O or metal–metal bond. A wider search can still find lower ones. A sputtered or ALD film isn't made so, and its structure may differ.", "known_errors": "At 34 sites r²SCAN's search was repeated with twice the effort and another seed. Of their 60 forms, 49 kept their energy within 0.05 eV. Seven came out lower, by up to 0.4 eV (about 30% of r²SCAN's gap), and four higher, by up to 0.75. Forms in five compositions were relaxed again in cells eight times as large, in r²SCAN at the lower cutoff and with no new search. Some bare vacancies then gave their electrons to the band, and fell by 0.4 to 1.5 eV (30% of r²SCAN's gap or more), so the small cell can hold forms that a film wouldn't. They were all three neutral ones whose filled level lay within 0.3 eV of the conduction edge, three of 13 from there to 0.7, and seven of nine at +1 within 0.6, but none of 13 deeper forms. With electrons kept at the defect, 39 levels moved by 0.05 eV (root mean square; 4% of that gap), and 81 formation energies by 0.06, but 20 others, in which more than five atoms move over 0.5 Å, by 0.18 (15%). At the same structures, 16 r²SCAN levels differed in VASP by 0.04 eV, and 40 formation energies by 0.07 (root mean squares; 3 and 5% of the gap). From each method's conduction edge, 29 levels lay on average 0.57 eV higher in r²SCAN than in the RPA with G₀W₀'s edge, and 0.40 higher in HSE06 (19 and 14% of G₀W₀'s gap). DD-PBE0's and HISS's differed from the RPA's by 2 and 5% of it (root mean squares), though their gaps are 17% wider. Those tests were made before the hydroxyl was searched at −1. With about twice the starts its energy stayed within 0.05 eV at 17 of 24 sites, fell at six, by up to 0.3 eV (about 25% of r²SCAN's gap), and rose at one, by 0.4. A site then also starts from the whole cell's other minima, which lowered about one in eight, by a median of 0.3 eV and up to 1.2. Others may be missed by as much. In cells eight times as large, 20 forms with two electrons trapped beside one H were relaxed again too. Five of the nine whose filled level lay over r²SCAN's conduction edge or within 0.3 eV of it gave them to the band, but none of 11 deeper ones. With their electrons kept, their levels moved by 0.05 eV (root mean square; 3% of r²SCAN's gap). With the hydroxyl, 13 r²SCAN levels differed in VASP by 0.02 eV (2% of the gap), and 11 lay on average 0.57 eV over the RPA's, HSE06's 0.36 over, DD-PBE0's 0.04 under and HISS's 0.06 over (19, 12, 1 and 2% of G₀W₀'s gap). The correction for images puts its whole charge at the H, which by a model of two point charges lowers its level by about 0.02 eV.", "lab_check": "We found no measured thermodynamic level or formation energy of this defect in an amorphous film, so those and their trends with composition are unchecked. r²SCAN and HSE06 make H a shallow donor in crystalline ZnO, In₂O₃ and β-Ga₂O₃, as H or muonium is observed to be, while DD-PBE0 and HISS put its (+1/−1) level 0.3 eV under β-Ga₂O₃'s conduction edge. In dense amorphous InGaZnO₄ each method makes the lowest H⁺ stabler than the lowest H⁻ up to the conduction edge, in all eight cells, and in HSE06 no neutral atom was stable at any of 58 sites, as measured carriers and muons imply. A hydroxyl beside two trapped electrons, which was searched after that check, is stabler than the cell's lowest H⁺ at the edge in one of them in DD-PBE0 and HISS, and in none in r²SCAN or HSE06. With no bar set, H⁻'s filled level there (at the 50 or so sites where it stood out from the valence band) was on average 27% shallower in HSE06 than a measured state that grows with H but may be OH's, and 3 to 6% deeper in HISS and DD-PBE0. Five of hydrogen's harmonic wavenumbers in crystalline ZnO and In₂O₃ were 5.3% from measured ones in r²SCAN (root mean square, with the stretches' anharmonicity taken out), which just misses our bar of 5%. HSE06's gap of amorphous InGaZnO₄ is 21% under measured ones, and DD-PBE0's and HISS's are 8 to 9% over.", "cell": {"atoms": "In12 Ga48 Zn12 O102", "side_Å": 12.87, "film's_density_g/cm³": 5.53}, "site": "cell 4, site 149, an O that was chosen at random, apart from its cell's others", "cell's_gap_eV": {"r²SCAN": 1.89, "HSE06": 3.02, "DD-PBE0": 4.16, "HISS": 3.99, "HSE06, relaxed": 3.07}, "calculated_static_permittivity_in_the_correction": 11.9, "charges": [{"charge": "+1", "starting_structures": "59, of which 17 went to another place or bonding", "hydrogen_is": "a hydroxyl", "hydrogen": [{"nearest_O_Å": 0.969, "next_O_Å": 1.97, "between_those_O_Å": 2.74, "nearest_O's_metals": "Ga at 1.94 Å (5 O), Ga at 1.95 Å (5 O)", "Bader_charge_e": 0.62}], "from_the_chosen_site_Å": 2.89, "film's_change": {"furthest_move": "Ga by 1.00 Å", "move_over_0.5_Å": "1 Ga", "bonds_broken": "1 Ga–O", "bonds_made": "1 Ga–O"}, "atoms_within_3.5_Å_xyz": "H 0.00 0.00 0.00; O -0.06 -0.35 -0.90; O 1.00 -0.51 1.63; Ga -1.37 -1.75 -1.21; O -2.26 -1.21 0.39; Ga 2.39 -0.90 0.54; Ga -0.40 0.72 -2.49; O 0.69 2.15 -1.75; O -0.65 1.70 2.21; O 2.80 0.29 -0.79; Ga 1.15 1.23 2.62; Ga -3.06 0.48 0.62; O -2.39 2.09 0.09; O -0.07 -3.15 -0.79; O -1.55 -0.73 -2.79", "H's_wavenumbers_cm⁻¹": [3667, 892, 704], "formation_energy_eV": {"r²SCAN": -0.17, "HSE06": 0.06, "DD-PBE0": 0.53, "HISS": 0.44, "HSE06, relaxed": 0.09}, "of_which_the_images'_correction_in_r²SCAN_eV": 0.12, "to_add_for_a_free_energy_eV": {"for its H, against 0.05 bar of H₂": {"100 °C": 0.44, "250 °C": 0.56}}}, {"charge": "0", "searched_without": "any start from the hydroxyl beside trapped electrons, which with one electron may be a form too, and the lowest", "starting_structures": "2, of which 2 gave electrons to the conduction band", "no_form": "r²SCAN found none here, and the hybrids weren't tried."}, {"charge": "−1", "searched_as": "H⁻ on metal", "starting_structures": "45, of which 7 went to another place or bonding and 10 gave electrons to the conduction band", "hydrogen_is": "H on metal", "hydrogen": [{"nearest_O_Å": 2.253, "its_metals": "Ga at 1.57 Å (3 O), Ga at 1.81 Å (4 O)", "Bader_charge_e": -0.45}], "from_the_chosen_site_Å": 2.88, "film's_change": {"furthest_move": "O by 1.09 Å", "move_over_0.5_Å": "1 O", "bonds_broken": "1 Ga–O", "bonds_made": "1 Ga–O"}, "atoms_within_3.5_Å_xyz": "H 0.00 0.00 0.00; Ga -0.26 1.55 0.00; Ga 0.13 -1.05 -1.46; O 1.95 -0.85 -0.74; O -1.73 -1.17 -1.00; O -0.58 1.78 1.77; O 0.77 -0.91 2.36; O -1.79 1.82 -0.93; O 1.14 2.38 -0.86; Zn 2.42 -0.77 1.20; O 0.62 -0.03 -2.91; Ga -0.58 0.30 3.03; In 2.44 0.87 -1.95; Ga -2.96 0.35 -1.29; Ga -2.17 -2.49 0.26; O -2.11 -0.86 2.43; O 2.59 1.08 1.81; O 0.63 -2.86 -1.62", "H's_wavenumbers_cm⁻¹": [1956, 960, 835], "highest_filled_Kohn–Sham_level_with_over_8%_on_H,_where_near_or_over_the_valence_edge_eV": {"HSE06": -2.75, "DD-PBE0": -3.88, "HISS": -3.67, "HSE06, relaxed": -2.78}, "formation_energy_eV": {"r²SCAN": 1.14, "HSE06": 0.89, "DD-PBE0": 0.37, "HISS": 0.4, "HSE06, relaxed": 0.87}, "of_which_the_images'_correction_in_r²SCAN_eV": 0.11, "to_add_for_a_free_energy_eV": {"for its H, against 0.05 bar of H₂": {"100 °C": 0.35, "250 °C": 0.47}}}, {"charge": "−1", "searched_as": "a hydroxyl beside two trapped electrons", "starting_structures": "91, of which 23 gave electrons to the conduction band, 18 went to another place or bonding and 4 trapped their charge elsewhere in the film", "hydrogen_is": "a hydroxyl", "hydrogen": [{"nearest_O_Å": 0.99, "next_O_Å": 1.65, "between_those_O_Å": 2.63, "nearest_O's_metals": "Ga at 1.97 Å (5 O), Ga at 2.08 Å (5 O), Ga at 2.11 Å (5 O)", "Bader_charge_e": 0.62}], "trapped_electrons": {"of_the_highest_filled_level": "In with 4 O has 37% (and gains 0.97 e)"}, "from_the_chosen_site_Å": 2.29, "film's_change": {"furthest_move": "O by 1.40 Å", "move_over_0.5_Å": "2 O and 1 Ga", "bonds_broken": "1 In–O and 1 Ga–O", "bonds_made": "2 Ga–O and 1 Zn–O"}, "atoms_within_3.5_Å_xyz": "H 0.00 0.00 0.00; O -0.26 -0.57 0.77; O 0.11 0.82 -1.43; Ga -1.58 1.51 -0.82; O 1.85 1.02 1.06; O 1.39 -1.59 -1.21; Ga 0.60 -2.43 0.28; Ga 1.18 -0.23 2.22; Ga -2.17 -1.06 0.83; Ga 1.35 2.22 -0.60; Ga 0.63 -0.53 -2.62; O -2.67 0.71 0.38; O -0.37 2.77 0.01; O 2.01 -1.74 1.43; In 3.06 -0.51 -0.16; O -1.14 -2.77 1.01", "H's_wavenumbers_cm⁻¹": [3162, 1204, 952], "trapped_electrons'_Kohn–Sham_level_eV": {"r²SCAN": -0.25, "HSE06": -0.78, "DD-PBE0": -1.72, "HISS": -1.19, "HSE06, relaxed": -0.94}, "formation_energy_eV": {"r²SCAN": 1.28, "HSE06": 1.02, "DD-PBE0": 0.59, "HISS": 0.83, "HSE06, relaxed": 0.98}, "of_which_the_images'_correction_in_r²SCAN_eV": 0.08, "to_add_for_a_free_energy_eV": {"for its H, against 0.05 bar of H₂": {"100 °C": 0.45}}, "relaxed_at_+1,_in_r²SCAN_at_the_lower_cutoff": {"over_the_form_given_at_+1_eV": 0.34, "film's_furthest_atom_from_its_first_place_Å": 0.39}}], "level_(+1/−1)_from_the_conduction_edge_eV": {"r²SCAN": 0.65, "HSE06": 0.41, "DD-PBE0": -0.08, "HISS": -0.02, "HSE06, relaxed": 0.39}, "that_level_with_each_form_at_−1_eV": {"searched as H⁻ on metal": {"r²SCAN": 0.65, "HSE06": 0.41, "DD-PBE0": -0.08, "HISS": -0.02, "HSE06, relaxed": 0.39}, "searched as a hydroxyl beside two trapped electrons": {"r²SCAN": 0.73, "HSE06": 0.48, "DD-PBE0": 0.03, "HISS": 0.19, "HSE06, relaxed": 0.45}}, "stable_charge_at_the_conduction_edge,_before_any_hop": {"r²SCAN": "+1", "HSE06": "+1", "DD-PBE0": "−1", "HISS": "−1", "HSE06, relaxed": "+1"}, "those_methods_agree_on_it": false, "notes": ["In the second form at −1, in r²SCAN, the highest filled level lies over the conduction edge or within 0.3 eV of it, so in a larger cell the band may take its electrons."], "note_on_the_runs": "A run of rough relaxations has up to four, with the time of all and the steps of the longest.", "run_times": ["rough r²SCAN relaxations of a search, in our DFT code, 57 runs (174 to 175 atoms): 109 to 2,399 s each on 4 vCPUs (AMD EPYC, Intel Xeon).", "relaxations with a learned potential, and not DFT, 2 runs (175 atoms): 6 to 7 s each on one shared H100.", "r²SCAN relaxation and single point, in our DFT code, 3 runs (175 atoms): 184 to 859 s each on 8 vCPUs (AMD EPYC, Intel Xeon).", "single points in HSE06, DD-PBE0, HISS, with the search for lower states, in our DFT code, 3 runs (175 atoms): 43 to 61 s each on one H100.", "HSE06 relaxation and single point, in our DFT code, 3 runs (175 atoms): 29 to 32 s each on one H100.", "r²SCAN force constants by finite differences, in our DFT code, 3 runs (175 atoms): 274 to 550 s each on 8 vCPUs (AMD EPYC, Intel Xeon).", "the molecule H₂ in each method, in our DFT code (2 atoms): 68 s on one H200.", "rough r²SCAN relaxations of a search, in our DFT code (174 atoms): 8 s on one H200.", "r²SCAN relaxation and single point, in our DFT code (174 atoms): 13 s on one H200.", "single points in HSE06, DD-PBE0, HISS, with the search for lower states, in our DFT code (174 atoms): 36 s on one H200.", "HSE06 relaxation and single point, in our DFT code (174 atoms): 19 s on one H200.", "single points in r²SCAN, HSE06, DD-PBE0, HISS, with the search for lower states, in our DFT code (174 atoms): 114 s on one H200.", "single points in HSE06, with the search for lower states, in our DFT code (174 atoms): 37 s on one H200."]}